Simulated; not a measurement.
{"formula": "SiC", "space_group": "F-43m", "property": "a dopant's or impurity's charge states, levels and formation energy", "of": {"defect": "interstitial Na"}, "series": ["Guests between the atoms in SiC (F-43m)", "Na between the atoms in different crystals"], "results": {"r²SCAN": {"method": {"name": "r²SCAN supercell at one k-point, searched from several starting structures in PBEsol, corrected for its size, and set against HSE06's band edges, with the energies of the states that are stable or nearly so from a larger supercell of 144 atoms", "program": "VASP 6.6.1 for the supercells and the alignment of the band edges, and our DFT code for the host's permittivities, gap in HSE06 and competing phases, with our own scripts for the search, the relaxations and the size correction", "known_error": "As it's run here, against 10 measured levels of interstitials (all in Si or Ge), this method was 0.08 eV off on average, or 7% of the gap (18% at worst), where guessing mid-gap is 27% off. Any that it didn't find in the gap (2) count as at its edge. That passed our mark. The tests of the method as it's run here weren't blind: the calculation, and our rules for which values count, were refined after results on those cases had been seen, though nothing was fitted to them. Formation energies were checked only for 8 interstitial 3d metals in Si, and were 0.43 eV (16%) from measured ones on average, and mostly too low.", "formation_energies": "They are VASP's, all raised by 0.01 eV, which is our DFT code's difference from it on single points at a charge of +1, each with its own elements. That is because VASP's PAW files here are lighter."}, "values": {"host_band_gap_in_HSE06_eV": 2.23, "stable_charges": [1, 0], "transition_levels": [{"charges": "+1/0", "rests_on": "a hydrogen-like model with r²SCAN's band mass", "above_valence_band_eV": 2.19, "below_conduction_band_eV": 0.04, "kind": "shallow donor"}], "formation_energy_with_fermi_level_at_valence_band_top_eV": {"+1": 5.21, "0": 7.39}, "formation_energy_with_fermi_level_in_mid_gap_eV": 6.32, "growth_for_these_energies": {"favours_the_defect": "most", "chemical_potentials_from_elements_at_0_K_eV": {"Na": 0.0}, "in_equilibrium_with": ["elemental Na"]}}, "bader_charges": {"method": "Bader's partition of r²SCAN's density in our DFT code, on VASP's structures and spins, in units of e. They are usually much smaller than formal charges.", "by_the_cell's_charge": {"+1": {"guest": 0.73, "nearest_neighbours": [{"element": "Si", "count": 6, "mean_charge": 2.79, "in_the_perfect_crystal": 2.89}, {"element": "C", "count": 4, "mean_charge": -2.76, "in_the_perfect_crystal": -2.89}]}}}, "second_code": {"method": "Our DFT code repeated the stable states in r²SCAN as single points on VASP's structures and spins, with its own PAW files and its own energies of the elements. It then searched each for a lower electronic state, with the spin free and the atoms held. The structures, the band edges, any change in a larger supercell and any hydrogen-like estimate are taken from the first calculation, so those aren't checked.", "formation_energy_from_the_elements_in_mid_gap": {"VASP_eV": 6.31, "dft_eV": 6.32, "difference_as_percent": 0.1}, "search_by_charge": {"+1": "It found no state more than 0.05 eV lower."}}}, "HSE06": {"method": {"name": "HSE06 supercell at one k-point, with the atoms relaxed from where r²SCAN left them after a search in PBEsol, and corrected for its size, with r²SCAN's changes of energy in a larger supercell of 144 atoms", "program": "Our DFT code, after the semilocal runs in VASP 6.6.1, with our own scripts for the search, the relaxations and the size correction", "known_error": "As it's run here, against 9 measured levels of interstitials (all in Si or Ge), this method was 0.13 eV off on average, or 12% of the gap (28% at worst), where guessing mid-gap is 26% off. Any that it didn't find in the gap (2) count as at its edge. That missed our pass mark, since it lacked over a fifth of the levels. It gave no value for 1 more. The tests of the method as it's run here weren't blind: the calculation, and our rules for which values count, were refined after results on those cases had been seen, though nothing was fitted to them."}, "values": {"host_band_gap_eV": 2.23, "stable_charges": [1, 0], "transition_levels": [{"charges": "+1/0", "rests_on": "a hydrogen-like model with r²SCAN's band mass", "above_valence_band_eV": 2.19, "below_conduction_band_eV": 0.04, "kind": "shallow donor"}]}}, "DD-RSH-CAM": {"method": {"name": "DD-RSH-CAM supercell at one k-point, with the atoms relaxed from where r²SCAN left them after a search in PBEsol, and corrected for its size, with r²SCAN's changes of energy in a larger supercell of 144 atoms", "program": "Our DFT code, after the semilocal runs in VASP 6.6.1, with our own scripts for the search, the relaxations and the size correction", "known_error": "As it's run here, against 9 measured levels of interstitials (all in Si or Ge), this method was 0.23 eV off on average, or 20% of the gap (54% at worst), and mostly too high, where guessing mid-gap is 26% off. Any that it didn't find in the gap (2) count as at its edge. That missed our pass mark, since it lacked over a fifth of the levels. It gave no value for 1 more. The tests of the method as it's run here weren't blind: the calculation, and our rules for which values count, were refined after results on those cases had been seen, though nothing was fitted to them."}, "values": {"host_band_gap_eV": 2.44, "stable_charges": [1, 0], "transition_levels": [{"charges": "+1/0", "rests_on": "a hydrogen-like model with r²SCAN's band mass", "above_valence_band_eV": 2.4, "below_conduction_band_eV": 0.04, "kind": "shallow donor"}]}}}, "agreement": "The functionals r²SCAN, HSE06 and DD-RSH-CAM agree that this defect can turn positive (a donor level), and that it is stable at a charge of +1 and 0. A level counts here however deep it is, and needn't dope the crystal. The one level that can be compared is (+1/0): r²SCAN, HSE06 and DD-RSH-CAM make it shallow by the same hydrogen-like model, and differ by under 1% of the gap. These results aren't independent: the hybrids start from r²SCAN's structures and spins, or from each other's, and try no other charge, and r²SCAN takes HSE06's band edges.", "formation_energy_from_the_elements_in_mid_gap": {"about": "The guest comes from its element at 0 K, and any atom that it replaces returns to its own, so no compound limits their chemical potentials. The Fermi level is in the middle of HSE06's gap, and each method has its own lowest charge there. The elements have r²SCAN's structures and magnetic orders in each method, but for weak moments and moves worth under 0.05 eV, and any change that r²SCAN found in a larger supercell is added in each. Unless it's noted otherwise, the r²SCAN and rev-vdW-DF2 values are VASP's, shifted by our DFT code's difference from it on single points in r²SCAN. The HSE06 value comes from the same code and supercells as its levels, with no dispersion forces. The rev-vdW-DF2 value comes from single points in VASP on r²SCAN's structures and spins, at each charge within 0.5 eV of the lowest in r²SCAN. HSE06's and rev-vdW-DF2's formation energies haven't been checked against measurements.", "r²SCAN": {"program": "VASP, shifted towards our DFT code", "charge": 1, "energy_eV": 6.32}, "HSE06": {"program": "our DFT code", "charge": 1, "energy_eV": 6.46, "by_charge_with_fermi_level_at_valence_band_top_eV": {"+1": 5.35}}, "rev-vdW-DF2": {"program": "VASP, shifted towards our DFT code", "charge": 1, "energy_eV": 6.38}, "agreement": {"on_the_sign": "they agree", "spread_eV": 0.14, "spread_as_percent_of_the_mean_size": 2}}, "explaining_quantities": {"about": "These are for the first supercell, and the charges that came out stable, except those whose energy is only an estimate. Each functional relaxes from the last one's structure, and stops once it's predicted to gain under 8 meV more (16 in r²SCAN, after its first step), so distances may be a few hundredths of an Å off its own minimum, or still the last one's. One k-point can split bonds that should be equal, by as much as 6% for a soft centre in a narrow gap, and so a splitting of that size doesn't show a real distortion. A guest's move off its site may be false too. Orbitals are Kohn–Sham ones at the supercell's one k-point, which misses the band edges, and count from that functional's own valence-band top with no correction for the cell's charge, so they aren't transition levels. The nearest atoms needn't all be bonded.", "host_band_edges_on_r²SCAN's_structure_with_the_mean_potentials_aligned": {"r²SCAN": {"valence_band_top_eV": 0.0, "conduction_band_bottom_eV": 1.72}, "HSE06": {"valence_band_top_eV": -0.49, "conduction_band_bottom_eV": 1.74}}, "host_static_permittivity_in_r²SCAN_principal_values": [9.9, 9.9, 9.9], "r²SCAN": {"moments_and_shares": "within VASP's atomic spheres", "by_charge": {"+1": {"no_atom_moved_in_this_functional": true, "nearest_atoms_Å": {"C": [1.98, 1.99, 1.99, 1.99], "Si": [2.32, 2.32, 2.32, 2.32, 2.32, 2.32]}, "largest_move_of_a_host_atom_Å": 0.14, "the_cell's_moment_μB": 0, "highest_filled_orbital": {"eV": -0.2, "percent_on_the_guest": 0}, "lowest_empty_orbital": {"eV": 2.29, "percent_on_the_guest": 1}}}}, "HSE06": {"moments_and_shares": "Hirshfeld's and Voronoi's, in our DFT code", "by_charge": {"+1": {"no_atom_moved_in_this_functional": true, "nearest_atoms_Å": {"C": [1.98, 1.99, 1.99, 1.99], "Si": [2.32, 2.32, 2.32, 2.32, 2.32, 2.32]}, "largest_move_of_a_host_atom_Å": 0.14, "the_cell's_moment_μB": 0, "highest_filled_orbital": {"eV": -0.22, "percent_on_the_guest": 0}, "lowest_empty_orbital": {"eV": 2.82, "percent_on_the_guest": 1}}}}, "DD-RSH-CAM": {"moments_and_shares": "Hirshfeld's and Voronoi's, in our DFT code", "by_charge": {"+1": {"nearest_atoms_Å": {"C": [1.98, 1.98, 1.98, 1.98], "Si": [2.31, 2.31, 2.31, 2.31, 2.31, 2.31]}, "largest_move_of_a_host_atom_Å": 0.14, "the_cell's_moment_μB": 0, "highest_filled_orbital": {"eV": -0.22, "percent_on_the_guest": 0}, "lowest_empty_orbital": {"eV": 3.05, "percent_on_the_guest": 1}}}}}, "structure": {"host": {"relaxed_in": "r²SCAN", "relaxed_by": "our DFT code", "cell": {"a": 4.357}, "sites": [["Si", "4a", 0, 0, 0], ["C", "4c", 0.25, 0.25, 0.25]], "starting_structure": "a measured one from the Crystallography Open Database"}, "defect_in_r²SCAN": {"supercell_vectors_Å": [[0.0, -4.357, 8.713], [8.713, 0.0, 4.357], [-4.357, 8.713, 0.0]], "the_16_nearest_atoms_from_the_guest_by_charge_Å": {"+1": [["C", 1.15, -1.14, 1.15], ["C", 1.14, 1.15, -1.15], ["C", -1.15, -1.14, -1.14], ["C", -1.14, 1.15, 1.14], ["Si", -0.01, -2.32, 0.0], ["Si", 0.0, 0.0, -2.32], ["Si", 2.32, 0.0, -0.01], ["Si", -2.32, 0.01, 0.0], ["Si", 0.0, 0.01, 2.32], ["Si", 0.0, 2.32, 0.0], ["C", 1.1, -3.3, -1.11], ["C", -1.11, -1.1, 3.3], ["C", 3.3, 1.11, 1.1], ["C", 1.1, -1.11, -3.3], ["C", -3.3, -1.1, 1.11], ["C", -1.11, 1.1, -3.3]]}}}, "notes": {"on all the methods": ["Charges from +1 to −1 were calculated, in a supercell of 72 atoms whose images lie 9.7 Å apart. There, at one mean-value k-point, away from Γ, VASP relaxed 20 defect structures with PBEsol, and then, with r²SCAN, the best at each charge that the defect held. A relaxation stops, often at its first step in the second functional, once it is predicted to gain under 4 meV more in the first or 8 meV in the second (16 after its first step), and that gain is counted. One that runs out of steps may have up to 50 meV left. The size correction (after Kumagai and Oba) uses a static permittivity of 9.9. Of the structures in PBEsol, 12 began from random places, at a charge of +1. Where PBEsol left other forms near the best there, the lowest few were relaxed in r²SCAN too. That stage found no clearly lower state that is counted.", "Only its likeliest places and some random ones were calculated, so a lower one may have been missed.", "A guest that takes a host atom's site, and leaves that atom between the others, can count as this defect too, but the search often misses such forms. The values aren't compared with those of the two as separate defects, which may cost less.", "Only the nearest neighbours are listed, so longer bonds may be left out.", "Every value leaves out spin–orbit coupling, which in r²SCAN hardly changes the host's gap.", "The host was relaxed with its symmetry kept. On a coarser k-mesh that both codes took, VASP's gap with the supercell's PAW files differs from our DFT code's in HSE06 by +0.004 eV (+0.2%), and in DD-RSH-CAM by +0.025 eV (+1.0%).", "DD-RSH-CAM's share of exact exchange comes from the electronic permittivity in r²SCAN, and wasn't made self-consistent. Fitted to the screening in the random-phase approximation on r²SCAN's bands, its inverse range is 1.45 Å⁻¹.", "The search can still miss a lower structure. In 91 settled defects of a random sample, twelve further random starting structures at each charge that they held lowered the least energy at some Fermi level by over 0.1 eV in 11, in r²SCAN's first supercell. The median of those falls was 0.4 eV (17% of the gap), and the largest 1.9 eV. Counting unstable charges too, 27 of 424 states fell by over 0.1 eV. This record's values include no such further random structures.", "To scale any error here, 0.1 eV is 4.5% of this crystal's gap in HSE06. The tests and other runs of ours that the methods' notes cite mostly used earlier builds of the programs."], "on r²SCAN": ["Aligned by the mean electrostatic potential, HSE06's valence-band top lies 0.49 eV below r²SCAN's, and its conduction-band bottom 0.01 eV above r²SCAN's, whose gap is 1.72 eV with the supercell's settings. Unless it is said below, a deep level stays put while those edges move, so its depth changes by that edge's shift.", "With r²SCAN, VASP also relaxed the states that are stable or nearly so in a larger supercell, of 144 atoms whose images lie 12.7 Å apart, and corrected them likewise. That changed their energies by −0.06 eV at +1. The results include those changes, while the structures are the first cell's. Any other charge takes the change of the nearest one that was repeated. Counting from the valence-band top, the first cell alone gave (+1/0) shallow, about 0.041 eV from the conduction-band bottom by a hydrogen-like model.", "The level (+1/0) is shallow: no deeper state of its electron was found by a search that began in PBEsol, and a hydrogen-like model with a calculated band mass of 0.29 free-electron masses binds it by roughly 0.041 eV.", "At a charge of +1, it has 4 C at 1.99 Å and 6 Si at 2.32 Å.", "The chemical potentials rest on energies at 0 K in r²SCAN, by our DFT code, of the elements, the host and any competing phases, each relaxed within its symmetry and searched for lower magnetic states in small cells. Those phases were picked from lists of known and predicted crystals by earlier calculations and learned potentials' estimates, so one may have been missed. Unmeasured cells that seem to be only the host with a little of the guest weren't counted."], "on HSE06": ["Our DFT code then relaxed the perfect cell and two of the defect's structures in HSE06, on the same lattice. The perfect cell's atoms hardly moved. The valence-band top is the perfect cell's highest level, moved by HSE06's step from its k-point to the true top, and the gap of 2.2 eV is HSE06's by our DFT code.", "At each structure's end our DFT code searched for a lower electronic state, with the net spin free. The atoms were held in that search, so it can miss a state that is lower only once they have moved. For the states that count it found none more than 0.03 eV lower.", "With r²SCAN, VASP also relaxed the states that are stable or nearly so in a larger supercell, of 144 atoms whose images lie 12.7 Å apart, and corrected them likewise. That changed their energies by −0.06 eV at +1. HSE06 wasn't run in that cell, and its energies at those charges are given the same changes. Any other charge takes the change of the nearest one that was repeated.", "As the Fermi level rises through the gap, the defect's charge goes from +1 to 0. (+1/0) is shallow: no deeper state of its electron was found, and a hydrogen-like model with a calculated band mass of 0.29 free-electron masses binds it by roughly 0.041 eV. No negative state was found to be stable in the gap.", "Counting from the valence-band top, the study from r²SCAN's energies, in the same gap, has (+1/0) shallow, about 0.041 eV from the conduction-band bottom by a hydrogen-like model.", "At a charge of +1, it has 4 C at 1.99 Å and 6 Si at 2.32 Å.", "In HSE06 some of the charge is in a band at a charge of 0, so that state is left out.", "The defect's own relaxation in HSE06 gained 0.00 eV at +1.", "These further numbers aren't settled. A state at a charge of 0 isn't counted, since some of the charge is in a band. If it is counted, then by HSE06's own states, at +1 and 0, (+1/0) lies 0.27 eV inside the conduction band. The energy of so spread an electron depends on the cell. At its one k-point, the perfect crystal's lowest empty level lies 0.73 eV above the conduction-band bottom, and the electron gains up to 0.18 eV by exchange with itself.", "A shallow level's depth isn't the hybrid's own, since the model takes the mass and permittivity that the study in r²SCAN used."], "on DD-RSH-CAM": ["Our DFT code then relaxed the perfect cell and two of the defect's structures in DD-RSH-CAM, on the same lattice. The perfect cell's atoms hardly moved. The valence-band top is the perfect cell's highest level, moved by DD-RSH-CAM's step from its k-point to the true top, and the gap of 2.4 eV is DD-RSH-CAM's by our DFT code. DD-RSH-CAM's share of exact exchange falls from 100% at short range to 15% at long range, which is the inverse of the crystal's electronic permittivity, and is half way between at 0.3 Å.", "At each structure's end our DFT code searched for a lower electronic state, with the net spin free. The atoms were held in that search, so it can miss a state that is lower only once they have moved. For the states that count it found none more than 0.03 eV lower.", "With r²SCAN, VASP also relaxed the states that are stable or nearly so in a larger supercell, of 144 atoms whose images lie 12.7 Å apart, and corrected them likewise. That changed their energies by −0.06 eV at +1. DD-RSH-CAM wasn't run in that cell, and its energies at those charges are given the same changes. Any other charge takes the change of the nearest one that was repeated.", "As the Fermi level rises through the gap, the defect's charge goes from +1 to 0. (+1/0) is shallow: no deeper state of its electron was found, and a hydrogen-like model with a calculated band mass of 0.29 free-electron masses binds it by roughly 0.041 eV. No negative state was found to be stable in the gap.", "Counting from the valence-band top, the study from r²SCAN's energies, in HSE06's gap of 2.2 eV, has (+1/0) shallow, about 0.041 eV from the conduction-band bottom by a hydrogen-like model.", "At a charge of +1, it has 4 C at 1.98 Å and 6 Si at 2.31 Å.", "In DD-RSH-CAM some of the charge is in a band at a charge of 0, so that state is left out.", "The defect's own relaxation in DD-RSH-CAM gained 0.00 eV at +1.", "These further numbers aren't settled. A state at a charge of 0 isn't counted, since some of the charge is in a band. If it is counted, then by DD-RSH-CAM's own states, at +1 and 0, (+1/0) lies 0.13 eV inside the conduction band. The energy of so spread an electron depends on the cell. At its one k-point, the perfect crystal's lowest empty level lies 0.74 eV above the conduction-band bottom, and the electron gains up to 0.31 eV by exchange with itself.", "A shallow level's depth isn't the hybrid's own, since the model takes the mass and permittivity that the study in r²SCAN used."]}, "run_times": ["HSE06 single point, with a search for lower states, in our DFT code (72 atoms): 85 s on 8 vCPUs (AMD EPYC).", "HSE06 relaxation, with a search for lower states, in our DFT code (72 atoms): 34 s on 8 vCPUs (AMD EPYC).", "HSE06 band edges of the host in our DFT code (2 atoms): 5 s on 16 vCPUs (AMD EPYC).", "HSE06 relaxation, with a search for lower states, in our DFT code, 2 runs (73 atoms): 12 to 16 s each on one H200.", "DD-RSH-CAM single point, with a search for lower states, in our DFT code (72 atoms): 107 s on 8 vCPUs (AMD EPYC).", "DD-RSH-CAM relaxation, with a search for lower states, in our DFT code (72 atoms): 48 s on 8 vCPUs (AMD EPYC).", "DD-RSH-CAM band edges of the host in our DFT code (2 atoms): 7 s on 16 vCPUs (AMD EPYC).", "DD-RSH-CAM relaxation, with a search for lower states, in our DFT code, 2 runs (73 atoms): 23 to 33 s each on one H200.", "HSE06 single point of a reference in our DFT code (1 atoms): 16 s on 8 vCPUs (AMD EPYC).", "r²SCAN single point, with a search for lower states, in our DFT code, 2 runs (72 to 73 atoms): 33 to 36 s each on 8 vCPUs (AMD EPYC, Intel Xeon).", "r²SCAN single point of a reference in our DFT code (1 atoms): 5 s on 8 vCPUs (Intel Xeon)."]}